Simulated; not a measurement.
{"conductor": "Cu3Al (space group Pmmn)", "space_group": "Pmmn (59)", "shape": "a free-standing wire along [001]", "atoms_in_the_bare_cut's_repeat": "Al2Cu5", "nominal_diameter_nm_at_r²SCAN's_lattice": 0.49, "series": ["The wires of Cu3Al (space group Pmmn) along [001]"], "about": "The ballistic conductance counts the channels that are open along the current, with the atoms at rest. It's the most that this perfect periodic structure could pass, with ideal contacts, and isn't a resistivity: a real line conducts far less once it's longer than a mean free path, and roughness can scatter its surface's states most.", "method": "Plane-wave PAW DFT in VASP, in r²SCAN, PBEsol and RPBE, at 450 eV, with the datasets Al and Cu, about 11 Å of vacuum and no dipole correction. The structure is r²SCAN's, and in PBEsol and RPBE it's scaled evenly to that method's own bulk volume, without being relaxed again. The self-consistent run, which gives the work function, has a Gaussian smearing of 0.06 eV, and k-points that span 60 Å or more. In its fixed potential we took the bands and their slopes at 65 k-points in r²SCAN, on a mesh that is 6 times as fine near the Fermi level. Our own script then continued each level linearly across its cell of that mesh, found the chemical potential at 300 K, and averaged the number of open channels over the electrons' energies. The bulk's values are calculated likewise, along the same direction. The nominal diameter and cross-section are those of a cylinder that holds the conductor's atoms at the bulk's mean volume for an atom. The excess energy is at 0 K, over as much of the bulk crystal as its atoms make, with the rest as Al metal. That is a lower bound, as the conductor may form a richer compound before it can stand beside that element. 1 fΩ m² is 10⁻¹⁵ Ω m², and one quantum is 77.5 µS.", "structure_found_by": "Of the round cuts of about this diameter through the crystal, we took the one that breaks the fewest bonds for its girth and keeps near the formula, by a count of bonds and not by DFT. It keeps r²SCAN's bulk lattice along its axis, in the shortest repeat. PBEsol relaxed all its atoms, both as cut and from a shaken start with no symmetry. The shaken one ended no lower, to within 4 meV, so r²SCAN then relaxed the other. Longer repeats and other packings weren't searched, so it needn't be the lowest form, and a real wire might reconstruct or break up. r²SCAN's relaxation has 0.1 eV of smearing, and k-points that span 80 Å or more. With those it also tried a start with parallel moments and one with mixed signs. No moment of 0.1 μB stayed that lowers the cell by 3 meV. r²SCAN's final run at that structure had no spin and a conductance along [001] of 1.01 per fΩ m². Another start ended 23 meV lower, with a largest moment of 0.06 μB and a conductance along [001] of 0.746 per fΩ m². On k-points that span 150 Å, a new start gained 17.3 meV at best. We then relaxed it once more, from that other start, with those k-points and the final run's smearing, and with each stage taking the last one's density. It then lay 102 meV below the first of those two states. The results are all at this last structure, where the other methods have no spin, unless a start from r²SCAN's moments, scaled up, ended over 3 meV lower, and a gain of under 30 meV held on denser k-points. Another magnetic order may be lower still.", "tests": "Our sums gave free electrons' exact conductance within 1% in one, two and three dimensions, but they can miscount at a node or a small gap, usually upwards, unless the mesh there is very fine. Several metals' bulk conductances are within about 1% of those that a second code, our DFT code, gave by another method, and CoSi's and CuAl2's within 3%. A finer mesh moved most tested bulks' by at most about 1%. In six wires, of Cu, Ru, Mo, NiAl, CoSi and NbAs, a cutoff of 600 eV, 5 Å more vacuum or denser k-points in the self-consistent run moved r²SCAN's conductance by at most 1.3%, its excess energy by 0.2% and its work function by 0.09 eV (2%). Two other settings matter more. ", "lab_check": "The conductance hasn't been checked against measurements. The work functions missed our check, on 24 clean faces of ten elements, in films of 1.5 nm or more, against Derry, Kern and Worth's recommended values (as arXiv:1902.07811 quotes them). On average r²SCAN's were 0.28 eV (5.9%) off, PBEsol's 0.20 eV (4.2%) and RPBE's 0.41 eV (8.7%), mostly too low, where our mark was 5%. Their changes between faces were 38 to 43% off, against a mark of 35%, though about 89% had the right sign.", "doubts": ["Some of these results are doubtful; see the notes after them."], "results": {"r²SCAN": {"ballistic_conductance_along": {"[001]": {"in_quanta_of_2e2_over_h": 1.53, "per_area_of_the_cross_section_per_fOhm_m2": 0.629, "the_bulk's_per_fOhm_m2": 0.944, "over_the_bulk's": 0.667, "quanta_with_the_chemical_potential_shifted_by_eV": {"-0.2": 2.39, "-0.1": 2.04, "+0.1": 1.77, "+0.2": 2.86}, "percent_in_the_up_spin": 35, "conductivity_over_the_bulk's_if_all_states_had_one_lifetime": 0.795}}, "density_of_states_at_the_chemical_potential_per_eV_and_atom_of_the_conductor": 0.161, "the_bulk's_density_of_states": 0.305, "work_function_eV": 4.21, "excess_energy_eV_per_atom": 1.211, "excess_energy_per_nominal_surface_J_m2": 1.97, "moments_in_the_atoms'_spheres_muB": {"least": 0.01, "most": 0.05, "sum": 0.26}}, "PBEsol": {"lengths_scaled_by": 0.998, "ballistic_conductance_along": {"[001]": {"in_quanta_of_2e2_over_h": 3.01, "per_area_of_the_cross_section_per_fOhm_m2": 1.24, "the_bulk's_per_fOhm_m2": 0.957, "over_the_bulk's": 1.3, "quanta_with_the_chemical_potential_shifted_by_eV": {"-0.2": 1.8, "-0.1": 1.66, "+0.1": 3.3, "+0.2": 3.0}, "conductivity_over_the_bulk's_if_all_states_had_one_lifetime": 0.81}}, "density_of_states_at_the_chemical_potential_per_eV_and_atom_of_the_conductor": 0.866, "the_bulk's_density_of_states": 0.322, "work_function_eV": 4.24, "excess_energy_eV_per_atom": 1.239, "excess_energy_per_nominal_surface_J_m2": 2.03}, "RPBE": {"lengths_scaled_by": 1.0232, "ballistic_conductance_along": {"[001]": {"in_quanta_of_2e2_over_h": 2.89, "per_area_of_the_cross_section_per_fOhm_m2": 1.13, "the_bulk's_per_fOhm_m2": 0.936, "over_the_bulk's": 1.21, "quanta_with_the_chemical_potential_shifted_by_eV": {"-0.2": 1.91, "-0.1": 1.53, "+0.1": 3.42, "+0.2": 3.02}, "conductivity_over_the_bulk's_if_all_states_had_one_lifetime": 0.663}}, "density_of_states_at_the_chemical_potential_per_eV_and_atom_of_the_conductor": 0.99, "the_bulk's_density_of_states": 0.336, "work_function_eV": 4.06, "excess_energy_eV_per_atom": 0.949, "excess_energy_per_nominal_surface_J_m2": 1.48}}, "agreement_on_the_conductance_per_area": {"[001]": {"range_across_methods_as_percent_of_their_mean": 61, "it_is": "above the bulk's in some methods, and below it in others"}}, "inside_the_wire": {"about": "In r²SCAN. The shares of the conductance along [001] weigh each state by its projections on the atoms' spheres, which favour d orbitals.", "a_bond_joins_atoms_of_the_ideal_cut_within_A": 3.08, "percent_of_the_bulk's_bonds_lost": 50, "mean_change_in_a_bond's_length_percent": -1.5, "widest_distance_across_between_nuclei_A": 3.6, "percent_of_atoms_that_lost_a_bond": 100, "percent_of_the_conductance_on_those": 100}, "structure_in_r²SCAN": {"repeat_A": [[4.4724, 0.0, 0.0]], "currents'_directions": {"[001]": [1.0, 0.0, 0.0]}, "atoms_A": [["Cu", 0.679, 2.804, 6.176], ["Cu", 2.705, 3.007, 7.595], ["Al", 3.027, 3.003, 5.151], ["Cu", 3.934, 4.966, 6.73], ["Al", 1.728, 5.308, 7.899], ["Cu", 0.424, 3.438, 8.497], ["Cu", 1.655, 4.949, 5.541]]}, "notes_on_the_results": {"doubts": ["An atom moved by 0.7 Å from the ideal cut, so this has partly rebuilt itself, and may no longer have the named faces or the crystal's packing.", "It has moments in r²SCAN, unlike the bulk in these runs. r²SCAN tends to overestimate a metal's moments, so they may be too large or spurious.", "Only r²SCAN's values are of a state with spin, as the other methods' final runs have none, which is part of their spread.", "In r²SCAN two starts ended in different states of the spins, and this is the lowest that we found."]}, "run_times": ["r²SCAN relaxation of a bulk crystal, in VASP, 4 runs (1 to 8 atoms): 12 to 342 s each on 16 vCPUs (AMD EPYC, Intel Xeon).", "r²SCAN bands of a bulk crystal, in VASP (8 atoms): 1,508 s on 32 vCPUs (AMD EPYC).", "PBEsol relaxation of a bulk crystal, in VASP, 4 runs (1 to 8 atoms): 6 to 283 s each on 16 vCPUs (AMD EPYC).", "PBEsol bands of a bulk crystal, in VASP (8 atoms): 558 s on 32 vCPUs (AMD EPYC).", "RPBE relaxation of a bulk crystal, in VASP, 4 runs (1 to 8 atoms): 6 to 241 s each on 16 vCPUs (AMD EPYC).", "RPBE bands of a bulk crystal, in VASP (8 atoms): 674 s on 32 vCPUs (AMD EPYC).", "PBEsol relaxation of a wire, in VASP, 2 runs (7 atoms): 56 to 131 s each on 16 vCPUs (AMD EPYC).", "r²SCAN relaxation of a wire, in VASP (7 atoms): 291 s on 16 vCPUs (AMD EPYC).", "r²SCAN single point of a wire, in VASP, 8 runs (7 atoms): 169 to 421 s each on 16 vCPUs (AMD EPYC, Intel Xeon).", "r²SCAN bands of a wire, in VASP, 2 runs (7 atoms): 322 to 866 s each on 16 vCPUs (AMD EPYC).", "r²SCAN single point of a bulk crystal, in VASP, 2 runs (1 to 8 atoms): 20 to 570 s each on 16 vCPUs (AMD EPYC).", "PBEsol bands of a wire, in VASP, 2 runs (7 atoms): 188 to 426 s each on 16 vCPUs (AMD EPYC).", "PBEsol single point of a bulk crystal, in VASP, 2 runs (1 to 8 atoms): 5 to 202 s each on 16 vCPUs (AMD EPYC).", "RPBE bands of a wire, in VASP, 2 runs (7 atoms): 230 to 366 s each on 16 vCPUs (AMD EPYC, Intel Xeon).", "RPBE single point of a bulk crystal, in VASP, 2 runs (1 to 8 atoms): 37 to 217 s each on 16 vCPUs (AMD EPYC).", "r²SCAN relaxation and then bands of a wire, in VASP (7 atoms): 4,137 s on 16 vCPUs (AMD EPYC).", "PBEsol single point of a wire, in VASP (7 atoms): 131 s on 16 vCPUs (Intel Xeon).", "RPBE single point of a wire, in VASP (7 atoms): 110 s on 16 vCPUs (Intel Xeon)."]}